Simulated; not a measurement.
{"formula": "Sc3NiAl3Ge2", "space_group": "P-62m", "property": "electric field gradients and quadrupole couplings", "method": {"name": "r²SCAN", "program": "our DFT code", "known_error": "In our tests on 74 crystals, 83 quadrupole couplings of various elements lay typically 10% from the measured ones, and within 25% four times in five, though small ones can be far off."}, "notes": ["The gradients are for atoms at rest. Vzz is the tensor's principal value of largest size. A coupling is the size of eQVzz/h, for the isotope's tabulated quadrupole moment Q (Stone, IAEA, INDC(NDS)-0833, 2021).", "The gradient at Ni is less sure than the known error says. In our repeats of gradients over 0.3 × 10²¹ V/m² that passed our other checks, our DFT code's and VASP's sizes differed by over a quarter at 17 of 48 sites of Ni and 12 of 44 of Ir, against 4% of all others."], "caution": "Some of these results are doubtful; see the notes after them.", "values": {"sites": {"Sc": {"Vzz_1e21_V_per_m2": 0.2, "asymmetry": 0.08, "isotope": "45Sc", "quadrupole_coupling_size_MHz": 1.05, "highest_NQR_line_MHz": 0.224}, "Ni": {"Vzz_1e21_V_per_m2": 0.62, "asymmetry": 0.0, "isotope": "61Ni", "quadrupole_coupling_size_MHz": 2.42, "highest_NQR_line_MHz": 1.21}, "Al": {"Vzz_1e21_V_per_m2": -1.59, "asymmetry": 0.08, "Vzz_axis": "along c", "isotope": "27Al", "quadrupole_coupling_size_MHz": 5.63, "highest_NQR_line_MHz": 1.69}, "Ge": {"Vzz_1e21_V_per_m2": -7.31, "asymmetry": 0.0, "isotope": "73Ge", "quadrupole_coupling_size_MHz": 34.6, "highest_NQR_line_MHz": 5.77}}}, "structure": {"cell": {"a": 6.646, "c": 3.962}, "sites": [["Sc", "3f", 0.4048, 0, 0], ["Ni", "1a", 0, 0, 0], ["Al", "3g", 0.7669, 0, 0.5], ["Ge", "2d", "1/3", "2/3", 0.5]], "relaxed_in": "r²SCAN", "starting_structure": "a calculated one from the Open Quantum Materials Database"}, "ground_state": {"method": "r²SCAN", "program": "our DFT code", "energy_above_hull_meV_per_atom": 0, "magnetic_order": "none"}, "notes_on_the_results": {"notes": ["By Löwdin's projections, Al's p orbital along the axis of Vzz holds 0.97 electrons, and the two across it 0.74 each on average. These counts move charge from anions to cations, so they compare only between sites with like neighbours, and to about 0.03 electron. In our tests such counts followed large changes of a gradient, but not always those of about 10%.", "At Sc, Ni and Ge, a coarser mesh of k-points may change the gradient by up to a quarter, or by 0.04 × 10²¹ V/m² where it is small."]}, "run_times": {"this_property": ["Our DFT code, r²SCAN single point with electric field gradients (9 atoms, 3,087 k-points): 15 s on 16 vCPUs (AMD EPYC).", "Our DFT code, r²SCAN single point with electric field gradients (9 atoms, 1,600 k-points): 33 s on 4 vCPUs (AMD EPYC).", "Our DFT code, r²SCAN single point (9 atoms, 832 k-points): 29 s on 4 vCPUs (AMD EPYC).", "Together these used 8.1 vCPU-minutes."]}}